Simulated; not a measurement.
{"material": "amorphous SiO₂/largely crystalline HfO₂ with an oxide layer of 75% Ac and 25% Eu", "family": "dipole layers between amorphous silica and largely crystalline hafnia", "design": {"dopant": "Eu", "codopant": "Ac", "share": 75}, "added_cations_1e14_per_cm2": {"Ac": 5.44, "Eu": 1.81}, "method": "Learned potentials made this structure. NEP89 quenched the two films, and PET-MAD relaxed them, and then, with every mass set to 25 u, melted the middle of the stack at 5000 K, held it at 3200 K for 4.5 ps, cooled it to 1400 K in 9 ps and then to 100 K, and relaxed it. r²SCAN in VASP at 420 eV (PAW, Γ point, dipole correction) then relaxed it for up to 12 steps, towards 0.12 eV/Å. Atoms tagged 0 stayed where the potentials put them, and those tagged 2 moved as one body. A threshold shift is the vacuum step of a blank, which is the same stack with a layer of HfO₂, less this stack's. The learned potential is poor for open 4f shells, so it melted Y in place of Eu, and only the DFT relaxation tells the two apart. There Eu is trivalent, with its 4f electrons held in the core, so their levels are left out of the gap. Our DFT code has no PAW file of Eu, Gd or Yb with 4f in the core, so VASP calculated these cells. The undoped ones are our DFT code's.", "check_against_measurements": "This method missed its check: for six elements, differences between mean shifts were 0.32 V off, where 0.25 was allowed and predicting no change gives 0.44. That supports a large change's direction, and not its size. The other quantities are unchecked. No measured shift was compared for Ac. No measured shift was compared for Eu.", "limits": "There is no silicon channel, gate metal or fixed charge, and the layer was put at the interface by hand. The potentials have no explicit long-range electrostatics. PET-MAD's energies favour large dipoles more than r²SCAN's do, so it probably exaggerates differences between layers. The slab's free faces can set its gap. The melt's height is fixed by an assumed volume for each oxide, which the added thickness mostly repeats.", "note": "This is one small glass. Its step scatters from glass to glass by 0.6 to 1.2 V, depending on the layer, so only the mean of many is a prediction. A state's shares are of its weight inside VASP's PAW spheres, and another division would give other shares.", "zero_of_the_shifts": "The blank only adds HfO₂ to HfO₂, which should shift nothing, yet its vacuum step lies 0.26 ± 0.05 V from that of the stack with no layer, for an unknown cause. So the zero of these shifts is unsure by about that much, and those from the blank were mostly more negative than the measured ones.", "threshold_shift_of_all_cells_V": {"mean": -0.591, "standard_error": 0.068, "cells": 127, "mean_from_the_stack_with_no_layer": -0.326}, "r2SCAN": {"vacuum_step_hafnia_less_silica_eV": 0.346, "slab_gap_eV": 3.353, "highest_filled_state_shares": {"O": 0.9, "Si": 0.0, "Hf": 0.06, "Eu": 0.0, "Ac": 0.03}, "lowest_empty_state_shares": {"O": 0.55, "Si": 0.38, "Hf": 0.02, "Eu": 0.01, "Ac": 0.04}, "threshold_shift_V": -1.973, "largest_force_left_eV_per_angstrom": 0.118, "dopants": {"Ac": {"effective_coordination_number": 5.7, "oxygen_bond_angstrom": 2.543, "share_of_its_oxygens_on_Si": 0.46, "share_of_its_oxygens_on_Hf": 0.62}, "Eu": {"effective_coordination_number": 5.45, "oxygen_bond_angstrom": 2.356, "share_of_its_oxygens_on_Si": 0.45, "share_of_its_oxygens_on_Hf": 0.45}}, "Si_O_Si_bridges": 40, "oxygens_on_one_Si": 16, "O_O_bonds": 0}, "structure_from_the_learned_potentials": {"cell_angstrom": [10.5, 10.5, 30.0], "elements": "O O O Si O Si Si Si O O O O O O Si O Si Si O O O O O O Si O Si O O Si Si Si O Si O O O Si Si O O O O O O O O Si O O O Si O Si O O O O O O Si O Si O Si O Si O Si O Si O O O O O O O Hf O O O O O O Hf Hf Hf O Hf O Hf O O Hf O O O O O O O O O O Hf O O Hf O O O O Hf O Hf Hf O O O O Hf O Hf O O Hf O O O Hf Hf O O Hf Hf Hf Hf O Hf Hf O O Hf Eu O Ac Ac O O O O O O Ac O O O O O Ac Ac Eu Ac", "tags": "10100011111111100111100011000101010111110011101110101110000000100111000011211211212212221111122212121121122211221111222221211221111121222221222111111111111111111111", "positions_angstrom": [[6.452, 6.931, 11.424], [4.009, 0.845, 5.946], [0.898, 2.135, 12.98], [4.506, 9.771, 6.061], [3.148, 3.468, 6.414], [2.521, 4.906, 7.01], [3.852, 4.945, 9.875], [9.137, 2.991, 9.499], [5.339, 10.388, 12.391], [8.004, 6.405, 9.47], [0.544, 9.681, 11.535], [1.595, 10.116, 16.572], [3.232, 5.972, 10.98], [6.523, 5.803, 13.575], [1.41, 8.556, 17.079], [4.399, 2.02, 8.306], [7.486, 9.611, 6.252], [4.241, 2.107, 9.947], [0.734, 8.714, 18.619], [3.467, 0.852, 10.665], [7.473, 9.003, 12.594], [7.993, 0.663, 6.111], [10.472, 0.589, 6.496], [8.596, 8.468, 5.838], [6.75, 9.984, 11.522], [7.063, 2.58, 13.119], [9.773, 7.464, 6.394], [3.448, 8.718, 5.35], [9.188, 4.302, 8.524], [3.731, 0.163, 12.111], [3.411, 1.947, 7.009], [6.29, 5.236, 15.076], [0.634, 7.739, 5.505], [0.29, 3.364, 12.163], [2.069, 1.305, 7.667], [1.206, 9.433, 13.996], [1.344, 7.229, 12.484], [9.174, 7.5, 9.281], [2.317, 5.902, 12.358], [7.896, 3.26, 10.524], [2.666, 6.396, 6.302], [0.243, 10.16, 8.891], [8.733, 8.991, 9.904], [3.408, 3.449, 10.298], [1.302, 4.654, 12.156], [9.349, 5.873, 6.321], [6.007, 9.665, 10.091], [1.507, 8.832, 12.565], [10.458, 7.506, 10.314], [8.902, 1.745, 8.39], [5.594, 2.238, 10.818], [9.834, 4.478, 7.035], [5.498, 5.039, 9.842], [7.053, 2.285, 11.526], [10.393, 2.963, 10.578], [1.863, 9.152, 7.19], [10.144, 7.732, 7.971], [6.03, 9.548, 5.48], [9.42, 3.087, 6.23], [0.948, 4.583, 7.184], [9.185, 1.55, 6.789], [3.348, 5.159, 8.367], [6.378, 6.394, 9.951], [7.209, 9.273, 7.815], [2.166, 7.961, 6.076], [7.684, 0.791, 11.335], [10.35, 9.25, 10.169], [7.339, 1.724, 15.855], [1.078, 0.036, 7.551], [4.611, 9.432, 7.659], [5.838, 8.989, 8.613], [5.655, 7.423, 9.002], [9.853, 3.517, 16.159], [7.131, 7.81, 19.0], [1.703, 4.283, 24.598], [5.394, 4.458, 20.937], [5.528, 7.718, 21.038], [4.142, 0.774, 24.648], [8.629, 2.745, 14.732], [4.935, 5.857, 18.827], [1.738, 2.537, 22.641], [9.48, 3.903, 13.016], [1.702, 0.783, 24.594], [6.955, 7.778, 24.598], [0.961, 0.749, 20.884], [5.58, 4.278, 23.124], [0.331, 4.28, 23.122], [8.248, 6.026, 24.222], [0.446, 7.884, 21.112], [4.529, 3.743, 19.043], [2.809, 7.737, 16.817], [0.881, 6.006, 20.2], [5.526, 6.535, 15.809], [4.145, 4.276, 24.648], [5.579, 0.776, 23.126], [9.392, 0.779, 24.65], [1.199, 5.279, 15.708], [1.74, 9.528, 22.64], [6.169, 10.452, 19.425], [9.395, 4.278, 24.648], [3.215, 0.865, 13.465], [8.804, 9.712, 19.729], [9.711, 2.531, 22.832], [1.049, 2.23, 18.545], [3.07, 9.146, 12.102], [8.246, 9.526, 24.224], [9.716, 9.531, 22.834], [4.463, 2.526, 22.835], [7.082, 9.152, 20.487], [0.339, 4.172, 20.977], [6.99, 6.029, 22.639], [9.714, 6.029, 22.829], [2.625, 7.359, 20.143], [1.175, 3.723, 17.116], [2.818, 4.582, 20.269], [9.177, 8.114, 18.339], [8.245, 2.528, 24.225], [4.464, 9.525, 22.832], [6.991, 9.523, 22.641], [6.954, 4.28, 24.595], [1.704, 7.777, 24.592], [2.734, 0.939, 17.829], [1.741, 6.025, 22.636], [9.68, 5.895, 15.932], [4.504, 0.661, 16.993], [4.465, 6.026, 22.832], [0.329, 0.782, 23.125], [3.449, 2.086, 19.531], [9.457, 6.578, 19.752], [6.418, 3.22, 18.616], [1.658, 9.317, 20.43], [1.679, 2.662, 20.48], [9.396, 7.776, 24.645], [3.265, 3.974, 17.4], [0.332, 7.777, 23.12], [5.583, 7.776, 23.125], [2.996, 6.025, 24.22], [2.994, 2.528, 24.223], [4.144, 7.775, 24.649], [4.142, 6.211, 20.638], [2.996, 9.525, 24.222], [6.988, 2.527, 22.642], [6.952, 0.777, 24.595], [1.215, 0.897, 14.537], [8.337, 9.402, 14.934], [8.252, 9.539, 17.076], [5.108, 1.718, 14.965], [7.435, 5.395, 19.671], [9.0, 7.156, 14.486], [0.047, 7.796, 16.525], [0.754, 5.204, 18.361], [6.131, 9.28, 15.17], [3.02, 9.887, 19.018], [2.065, 2.048, 15.948], [5.214, 7.806, 13.445], [9.666, 0.923, 14.728], [7.792, 4.656, 15.402], [8.504, 6.372, 17.38], [5.139, 4.102, 15.21], [3.305, 6.012, 13.63], [5.23, 8.678, 17.478], [8.581, 6.23, 12.424], [3.361, 5.654, 15.914], [7.838, 1.201, 18.213]]}, "structure_after_r2SCAN": {"cell_angstrom": [10.5, 10.5, 30.0], "elements": "O O O Si O Si Si Si O O O O O O Si O Si Si O O O O O O Si O Si O O Si Si Si O Si O O O Si Si O O O O O O O O Si O O O Si O Si O O O O O O Si O Si O Si O Si O Si O Si O O O O O O O Hf O O O O O O Hf Hf Hf O Hf O Hf O O Hf O O O O O O O O O O Hf O O Hf O O O O Hf O Hf Hf O O O O Hf O Hf O O Hf O O O Hf Hf O O Hf Hf Hf Hf O Hf Hf O O Hf Eu O Ac Ac O O O O O O Ac O O O O O Ac Ac Eu Ac", "tags": "10100011111111100111100011000101010111110011101110101110000000100111000011211211212212221111122212121121122211221111222221211221111121222221222111111111111111111111", "positions_angstrom": [[6.648, 6.892, 11.32], [4.009, 0.845, 5.946], [1.147, 1.925, 12.744], [4.506, 9.771, 6.061], [3.148, 3.468, 6.414], [2.521, 4.906, 7.01], [3.922, 4.92, 9.853], [9.183, 2.977, 9.488], [5.408, 10.393, 12.323], [8.006, 6.404, 9.243], [0.657, 9.611, 11.481], [1.597, 9.994, 16.396], [3.352, 5.94, 10.973], [6.435, 5.532, 13.302], [1.476, 8.424, 16.882], [4.399, 2.02, 8.306], [7.486, 9.611, 6.252], [4.277, 2.081, 9.947], [0.774, 8.535, 18.407], [3.517, 0.809, 10.631], [7.533, 9.005, 12.493], [7.993, 0.663, 6.111], [10.472, 0.589, 6.496], [8.596, 8.468, 5.838], [6.813, 9.983, 11.453], [7.121, 2.516, 13.065], [9.773, 7.464, 6.394], [3.448, 8.718, 5.35], [9.188, 4.302, 8.524], [3.792, 0.053, 12.044], [3.411, 1.947, 7.009], [6.39, 5.09, 14.859], [0.634, 7.739, 5.505], [0.472, 3.18, 12.061], [2.069, 1.305, 7.667], [1.272, 9.248, 13.916], [1.413, 7.095, 12.366], [9.146, 7.524, 9.258], [2.406, 5.782, 12.334], [7.977, 3.295, 10.545], [2.666, 6.396, 6.302], [0.243, 10.16, 8.891], [8.735, 9.026, 9.868], [3.46, 3.431, 10.289], [1.41, 4.529, 12.061], [9.349, 5.873, 6.321], [6.003, 9.693, 10.052], [1.6, 8.686, 12.478], [10.408, 7.481, 10.305], [8.902, 1.745, 8.39], [5.66, 2.238, 10.75], [9.834, 4.478, 7.035], [5.562, 5.009, 9.746], [7.106, 2.263, 11.479], [10.49, 2.894, 10.468], [1.863, 9.152, 7.19], [10.144, 7.732, 7.971], [6.03, 9.548, 5.48], [9.42, 3.087, 6.23], [0.948, 4.583, 7.184], [9.185, 1.55, 6.789], [3.348, 5.159, 8.367], [6.445, 6.364, 9.863], [7.209, 9.273, 7.815], [2.166, 7.961, 6.076], [7.744, 0.788, 11.21], [10.36, 9.229, 10.167], [7.51, 1.498, 15.716], [1.078, 0.036, 7.551], [4.611, 9.432, 7.659], [5.838, 8.989, 8.613], [5.655, 7.423, 9.002], [9.832, 3.366, 16.133], [7.205, 7.605, 18.745], [1.742, 4.05, 24.33], [5.448, 4.235, 20.69], [5.59, 7.458, 20.772], [4.181, 0.541, 24.38], [8.73, 2.603, 14.639], [4.882, 5.568, 18.522], [1.777, 2.304, 22.374], [9.665, 3.617, 12.95], [1.741, 0.55, 24.327], [6.994, 7.545, 24.331], [0.991, 0.536, 20.672], [5.619, 4.044, 22.857], [0.37, 4.047, 22.855], [8.287, 5.793, 23.955], [0.493, 7.674, 20.867], [4.612, 3.453, 18.87], [2.893, 7.647, 16.635], [0.941, 5.805, 19.986], [5.713, 6.438, 15.577], [4.184, 4.043, 24.381], [5.618, 0.542, 22.858], [9.432, 0.546, 24.383], [1.28, 5.048, 15.5], [1.779, 9.295, 22.373], [6.272, 10.237, 19.238], [9.434, 4.045, 24.38], [3.273, 0.679, 13.425], [8.889, 9.449, 19.567], [9.75, 2.298, 22.565], [1.057, 2.063, 18.365], [3.163, 9.022, 11.992], [8.285, 9.293, 23.956], [9.755, 9.298, 22.567], [4.502, 2.293, 22.567], [7.148, 8.898, 20.258], [0.377, 3.958, 20.727], [7.029, 5.796, 22.371], [9.753, 5.796, 22.561], [2.686, 7.16, 19.945], [1.212, 3.539, 16.911], [2.882, 4.34, 20.098], [9.244, 7.912, 18.128], [8.284, 2.295, 23.958], [4.504, 9.292, 22.565], [7.03, 9.29, 22.374], [6.993, 4.047, 24.327], [1.743, 7.544, 24.324], [2.751, 0.815, 17.638], [1.78, 5.792, 22.368], [9.808, 5.788, 15.717], [4.505, 0.519, 16.829], [4.504, 5.793, 22.564], [0.368, 0.549, 22.857], [3.485, 1.845, 19.38], [9.549, 6.342, 19.499], [6.5, 2.985, 18.425], [1.691, 9.116, 20.19], [1.733, 2.464, 20.261], [9.435, 7.543, 24.377], [3.315, 3.602, 17.259], [0.37, 7.544, 22.852], [5.622, 7.542, 22.858], [3.034, 5.792, 23.953], [3.034, 2.294, 23.956], [4.184, 7.542, 24.381], [4.176, 5.972, 20.364], [3.035, 9.292, 23.955], [7.027, 2.293, 22.374], [6.99, 0.544, 24.327], [1.318, 0.725, 14.386], [8.431, 9.332, 14.729], [8.386, 9.364, 16.912], [5.243, 1.521, 14.834], [7.48, 5.204, 19.376], [9.082, 7.049, 14.276], [0.149, 7.614, 16.313], [0.981, 5.086, 18.132], [6.154, 9.271, 15.015], [3.014, 9.728, 18.79], [2.043, 1.904, 15.792], [5.308, 7.672, 13.324], [9.798, 0.847, 14.473], [7.975, 4.616, 15.008], [8.611, 6.175, 17.149], [5.316, 3.944, 15.218], [3.372, 5.889, 13.609], [5.295, 8.644, 17.288], [8.633, 5.856, 12.366], [3.526, 5.487, 15.967], [8.06, 1.017, 18.104]]}, "run_times": ["melt and quench of 2 cells with the learned potential PET-MAD, 64 runs (164 atoms): 3,180 to 7,196 s each on 4 vCPUs (AMD EPYC).", "r²SCAN relaxation in VASP, 128 runs (164 atoms): 1,221 to 12,076 s each on 16 vCPUs (AMD EPYC, Intel Xeon).", "HSE06 single point in VASP, 4 runs (164 atoms): 1,514 to 2,201 s each on 16 vCPUs (AMD EPYC)."]}